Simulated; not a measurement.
{"formula": "Ti0.25V0.75Al3", "space_group": "I4/mmm", "property": "random alloy", "of": {"alloy": "Ti1-xVxAl3", "x": 0.75}, "method": {"name": "r²SCAN on a special quasirandom cell of 64 atoms, at 0 K and without the entropy of mixing", "program": "The DFT code, and icet 4.0 for the arrangement", "known_error": "We have no test on such alloys, and in our tests on eight alloys of two metals, the mixing energy missed the measured or fitted one by 17 meV per atom on average, and by 48 in Cu–Au."}, "notes": ["Neither end member was found to have moments, and the cell was calculated without spin.", "The cell holds only 4 Ti atoms, so it is a rough stand-in for a random alloy.", "The distances are means over each shared site's 12 nearest atoms.", "The formation energy is relative to ω-Ti (lower in r²SCAN than its usual form), bcc V and fcc Al.", "Our list of phases has no other structure of this formula, so none was compared."], "values": {"mixing_energy_meV_per_atom": 6.5, "interaction_parameter_eV_per_shared_site": 0.138, "formation_energy_eV_per_atom": -0.354, "density_g_per_cm3": 3.69, "volume_Å3_per_atom": 14.74, "volume_above_vegards_law_percent": 0.0, "mean_nearest_neighbour_distances_Å": {"Ti–Al": 2.77, "V–Al": 2.75}}, "structure": {"cell": {"a": 3.763, "c": 8.325}, "sites": [[{"Ti": 0.25, "V": 0.75}, "2a", 0, 0, 0], ["Al", "2b", 0, 0, 0.5], ["Al", "4d", 0, 0.5, 0.25]], "relaxed_in": "r²SCAN", "starting_structure": "one between the relaxed TiAl3 and VAl3, both begun in the structure of TiAl3, which is a calculated one from the Materials Project"}, "ground_state": {"method": "r²SCAN", "program": "dft", "energy_above_hull_meV_per_atom": 9}, "notes_on_the_results": {"notes": ["The mixing energy takes the end members on the cell's own k-points, and would be 6.5 meV per atom with them on their usual meshes. In our tests on small cells of metals, the k-points left errors of up to 4 meV per atom in the mixing energy.", "The structure is the supercell's average, in TiAl3's symmetry, and the atoms lie up to 0.04 Å from its sites. A learned potential took the relaxation's first steps, and DFT finished it."]}, "run_times": {"this_property": ["r²SCAN single point, 15 runs: from 3 s (4 atoms, 147 k-points, spin-polarised) to 10 s (8 atoms, 300 k-points, spin-polarised, light settings) on 4 vCPUs, summing to 95 s.", "r²SCAN single point, 3 runs: from 11 s (4 atoms, 2,400 k-points) to 3.0 min (64 atoms, 150 k-points) on 16 vCPUs (AMD EPYC), summing to 3.4 min.", "r²SCAN relaxation, 3 runs (4 atoms): from 6 s (600 k-points, 4 steps) to 12 s (3,456 k-points, 5 steps) on 4 vCPUs, summing to 25 s.", "r²SCAN relaxation, 2 runs: 9 s (4 atoms, 3,888 k-points, 5 steps) and 2.2 min (64 atoms, 48 k-points, 4 steps) on 16 vCPUs (AMD EPYC).", "r²SCAN single point with band energies, 4 runs (4 atoms): from 5 s (864 k-points, bands at 17 k-points) to 9 s (864 k-points, bands at 336 k-points) on 4 vCPUs, summing to 27 s.", "r²SCAN single point with band energies (4 atoms, 864 k-points, bands at 1,223 k-points): 10 s on 16 vCPUs (AMD EPYC).", "The learned potential PET-OMat, first guess at the structure, which DFT may not use (4 atoms): 10 s on 4 vCPUs (AMD EPYC).", "The learned potential PET-MAD, relaxations of the shaken end members, with the choice of their supercell (64 atoms): 41 s on 4 vCPUs (AMD EPYC).", "icet and the learned potential PET-MAD, search for a special quasirandom structure, and its relaxation to start DFT from (64 atoms): 28 s on 4 vCPUs (AMD EPYC).", "Together these used 1.8 vCPU-hours.", "Its runs, timed or not, include those on its pure end members."]}}